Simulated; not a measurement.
{"formula": "CaLa3Pt2", "space_group": "Pmc2_1", "property": "Bader charges", "method": {"name": "r²SCAN, with Bader's analysis of the density", "program": "our DFT code", "known_error": "In our tests on over 100 crystals, our DFT code's and VASP's mean charges of an element differed by 0.01 e in the median, and by about 0.3 e at most, in perchlorates, where our DFT code's match a calculation with all the electrons."}, "notes": ["Sites are numbered by element in the order of the structure's list, and are given only where an element's atoms differ by 0.05 e or more.", "A Bader charge is not an oxidation state: in a salt it's usually smaller, and in an alloy it also counts how the atoms share the space.", "Our own script averages the atoms' charges, and gives any maximum of the density on a bond between two like atoms of a non-metal or metalloid to those atoms.", "Electrons between the atoms, as in an electride, count as an atom's unless the density has a maximum there.", "The values leave out spin–orbit coupling."], "values": {"mean_charges_e": {"Ca": 1.27, "La": 1.17, "Pt": -2.39}, "charges_of_unlike_sites_e": {"Pt1": -2.36, "Pt2": -2.42}, "mean_basin_volumes_Å3": {"Ca": 16.2, "La": 25.7, "Pt": 39.2}}, "structure": {"cell": {"a": 4.999, "b": 9.147, "c": 7.505}, "sites": [["Ca", "2a", 0, 0.0863, 0], ["La", "2a", 0, 0.3373, 0.3607], ["La", "2b", 0.5, 0.1573, 0.6505], ["La", "2b", 0.5, 0.4102, 0.0027], ["Pt", "2a", 0, 0.3394, 0.753], ["Pt", "2b", 0.5, 0.1687, 0.2517]], "relaxed_in": "r²SCAN", "starting_structure": "a calculated one from the Alexandria database"}, "ground_state": {"method": "r²SCAN", "program": "our DFT code", "energy_above_hull_meV_per_atom": 27, "magnetic_order": "none"}, "run_times": {"this_property": ["Our DFT code, r²SCAN single point with Bader charges (12 atoms, 280 k-points): 29 s on 16 vCPUs (AMD EPYC)."]}}